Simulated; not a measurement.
{"formula": "KLaS4", "space_group": "P4/nbm", "property": "Bader charges", "method": {"name": "r²SCAN+rVV10, with Bader's analysis of the density", "program": "our DFT code", "known_error": "In our tests on over 100 crystals, our DFT code's and VASP's mean charges of an element differed by 0.01 e in the median, and by about 0.3 e at most, in perchlorates, where our DFT code's match a calculation with all the electrons."}, "notes": ["A Bader charge is not an oxidation state: in a salt it's usually smaller, and in an alloy it also counts how the atoms share the space.", "Our own script averages the atoms' charges, and gives any maximum of the density on a bond between two like atoms of a non-metal or metalloid to those atoms.", "The remaining notes are on the crystal's structure and ground state.", "The gap in r²SCAN+rVV10 is typically 20 to 30% too narrow, by our tests."], "structure": {"origin_choice": 2, "cell": {"a": 6.11, "c": 7.974}, "sites": [["K", "2a", 0.25, 0.25, 0], ["La", "2b", 0.25, 0.25, 0.5], ["S", "8m", 0.1284, 0.8716, 0.2817]], "relaxed_in": "r²SCAN+rVV10", "starting_structure": "a calculated one, made by putting other elements into a structure from the Materials Project or the Crystallography Open Database and relaxing it with the learned potential PET-OMat"}, "values": {"mean_charges_e": {"K": 0.82, "La": 1.88, "S": -0.68}, "mean_basin_volumes_Å3": {"K": 21.1, "La": 20.4, "S": 26.8}}, "ground_state": {"method": "r²SCAN+rVV10", "program": "our DFT code", "energy_above_hull_meV_per_atom": 18, "magnetic_order": "none"}, "run_times": {"this_property": ["Our DFT code, r²SCAN+rVV10 single point with Bader charges (12 atoms, 150 k-points): 14 s on 4 vCPUs (Intel Xeon)."]}}